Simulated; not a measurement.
{"formula": "CsBaFe3F12", "space_group": "C2/c", "property": "magnetic ordering temperature, exchange couplings and magnons", "method": {"name": "r²SCAN+U (U = 2.5 eV on Fe) fit to collinear orders' energies, with a classical Monte Carlo", "program": "The DFT code and UppASD 6.0.2", "known_error": "On oxides and fluorides with a U it was mostly too low, and came within a quarter of the measured ordering temperature for 7 of 9 in our first test but only 1 of 11 in a second, where it gave 0.1 to 2 times the measured one, and it was far too high for a ferromagnetic iodide."}, "notes": ["These values belong to the calculated collinear order, which may well not be the real one, and another order would have others.", "The couplings are from the energies of collinear orders, with the relaxed crystal held. 13 runs were made, in cells of up to 136 atoms. The k-meshes have 9 to 12 points.", "The model leaves out anisotropy, which can hold a collinear order against a small gain.", "The Curie–Weiss temperature is much rougher than an ordering temperature, and can have the wrong sign where couplings compete.", "A coupling's neighbours are the number of such pairs that an atom of its first site has, on average.", "With the same couplings, quantum spins S would have mean-field and Curie–Weiss temperatures (S + 1)/S times as large as these classical ones.", "With a U the couplings and magnons may still be too strong. Classical spins order too low, which can hide that in the temperature.", "An element's sites are numbered as they come in the structure.", "The remaining notes are on the crystal's structure and ground state.", "A non-collinear magnetic order, of which none was calculated, may be lower.", "In our tests on five chlorides and bromides, the gap in r²SCAN with a U was up to 1.5 eV too narrow. We have tested no fluoride, whose gap may be several eV too narrow.", "r²SCAN+U can choose the wrong magnetic order, or give one to a crystal that really has none."], "caution": "Some of these results are doubtful; see the notes after them.", "structure": {"cell": {"a": 17.507, "b": 10.051, "c": 14.968, "beta": 124.74}, "sites": [["Cs", "8f", 0.1161, 0.1027, 0.4668], ["Ba", "8f", 0.1291, 0.3684, 0.0009], ["Fe", "8f", 0.0923, 0.1829, 0.7241], ["Fe", "8f", 0.098, 0.4452, 0.2356], ["Fe", "8f", 0.2234, 0.1312, 0.2728], ["F", "4e", 0, 0.3878, 0.25], ["F", "4e", 0, 0.8745, 0.25], ["F", "8f", 0.001, 0.1634, 0.9257], ["F", "8f", 0.02, 0.4091, 0.0845], ["F", "8f", 0.0457, 0.3702, 0.6993], ["F", "8f", 0.1249, 0.0031, 0.2327], ["F", "8f", 0.1442, 0.2646, 0.2747], ["F", "8f", 0.1749, 0.1577, 0.126], ["F", "8f", 0.1729, 0.5016, 0.3803], ["F", "8f", 0.1773, 0.2023, 0.8777], ["F", "8f", 0.1803, 0.2361, 0.6909], ["F", "8f", 0.1956, 0.4832, 0.2122], ["F", "8f", 0.2221, 0.3981, 0.578]], "relaxed_in": "r²SCAN+U (U = 2.5 eV on Fe)", "starting_structure": "a measured one from the Crystallography Open Database"}, "values": {"neel_temperature_K": null, "mean_field_temperature_K": null, "curie_weiss_temperature_K": -308, "model_keeps_the_order": false, "magnon_bandwidth_meV": null, "mean_spins_with_what_they_induce_μB": {"Fe1": 5.0, "Fe2": 5.0, "Fe3": 5.0}, "chief_couplings": [{"pair": "Fe2–Fe2", "distance_Å": 3.69, "neighbours": 1, "spins": "opposed", "J_meV": -23.2}, {"pair": "Fe2–Fe3", "distance_Å": 3.7, "neighbours": 1, "spins": "opposed", "J_meV": -22.8}, {"pair": "Fe2–Fe3", "distance_Å": 3.7, "neighbours": 1, "spins": "opposed", "J_meV": -17.3}, {"pair": "Fe1–Fe3", "distance_Å": 3.71, "neighbours": 1, "spins": "opposed", "J_meV": -19.8}, {"pair": "Fe1–Fe3", "distance_Å": 3.72, "neighbours": 1, "spins": "opposed", "J_meV": -22.6}, {"pair": "Fe1–Fe1", "distance_Å": 3.73, "neighbours": 1, "spins": "opposed", "J_meV": -21.8}, {"pair": "Fe1–Fe2", "distance_Å": 3.74, "neighbours": 1, "spins": "parallel", "J_meV": -14.3}]}, "ground_state": {"method": "r²SCAN+U", "program": "dft", "energy_above_hull_meV_per_atom": 2, "magnetic_order": "antiferromagnetic"}, "notes_on_the_results": {"notes": ["They are fitted to E = −Σ J e·e over pairs of unit vectors, so a positive J favours parallel spins. There are 8 couplings, out to 5.9 Å, which take in those of longer bonds. Of the couplings, 1 is too small to tell from none, and taken as none. The fit has no separate term for 3 bonds within that reach, the shortest at 5.23 Å, so their couplings are either missing or taken in by others. The fit misses the energies by 0.24 meV per spin, where those energies span 70 meV per spin.", "All of one atom's couplings add up to: Fe1 +50.0, Fe2 +49.1, Fe3 +82.6 meV. In such a sum each counts as positive where it favours this order. In the model, parallel spins lie 70 meV per spin above this order, with the structure held.", "Cooled in UppASD, the model ends in a spiral or canted state, 1.1 meV per spin below this order. That gain is 3.5% of the cooled state's energy. In that state the Fe2–Fe3 pairs at 3.70 Å that are opposed in this order have a mean cosine of −0.84, and the Fe1–Fe2 pairs at 3.74 Å that are parallel in this order have a mean cosine of 0.00.", "In a classical Monte Carlo (UppASD) the cooled state orders at 49 K, against 244 K in mean field. Since that state isn't the collinear order that was calculated, neither of its temperatures is given as a value. In one direction its order has next to no stiffness, since its layers or chains are hardly coupled or since couplings cancel, and a lone layer or chain of such spins never quite orders. So the Monte Carlo's figure is only an estimate: the temperature at which the order spreads across the finite sample that was simulated, or across one of its layers. Whether and where the real crystal orders would depend on its anisotropy and on quantum fluctuations, which are left out."]}, "run_times": {"this_property": ["r²SCAN+U single point, 13 runs (spin-polarised): from 32 s to 71 s (both of those: 68 atoms, 12 k-points) on 16 vCPUs (Intel Xeon), summing to 11 min.", "UppASD, classical Heisenberg Monte Carlo temperature scan with the model's ground state (24 spins and 48 couplings per cell, supercells of some thousands of spins): 51 s on 16 vCPUs (AMD EPYC).", "Together these used 3.2 vCPU-hours."]}}